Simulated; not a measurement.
{"formula": "K4Nb2Si8O23", "space_group": "P-1", "property": "electric field gradients and quadrupole couplings", "method": {"name": "r²SCAN", "program": "dft", "known_error": "In our tests on 74 crystals, 83 quadrupole couplings of various elements lay typically 10% from the measured ones, and within 25% four times in five, though small ones can be far off."}, "notes": ["The gradients are for atoms at rest. Vzz is the tensor's principal value of largest size. A coupling is the size of eQVzz/h, for the isotope's tabulated quadrupole moment Q (Stone, IAEA, INDC(NDS)-0833, 2021). A site's number counts its element's sites in the structure's order.", "The remaining notes are on the crystal's structure and ground state.", "In a wide-gap oxide of Ti, V, Nb, Ta, Mo or W, the gap in r²SCAN is typically 0 to 15% below the measured edge of absorption, by our tests."], "caution": "Some of these results are doubtful; see the notes after them.", "structure": {"cell": {"a": 6.751, "b": 7.84, "c": 10.969, "alpha": 76.22, "beta": 89.83, "gamma": 72.34}, "sites": [["K", "2i", 0.2768, 0.2503, 0.4737], ["K", "2i", 0.3285, 0.1802, 0.1433], ["Nb", "2i", 0.2145, 0.7838, 0.6989], ["Si", "2i", 0.0188, 0.4077, 0.7822], ["Si", "2i", 0.1782, 0.8045, 0.0134], ["Si", "2i", 0.1746, 0.7968, 0.3801], ["Si", "2i", 0.4773, 0.3234, 0.7705], ["O", "1a", 0, 0, 0], ["O", "2i", 0.0042, 0.3792, 0.2521], ["O", "2i", 0.0497, 0.0079, 0.3114], ["O", "2i", 0.0964, 0.648, 0.3263], ["O", "2i", 0.0808, 0.6442, 0.0831], ["O", "2i", 0.1515, 0.7511, 0.5284], ["O", "2i", 0.2588, 0.7777, 0.8813], ["O", "2i", 0.2611, 0.2752, 0.795], ["O", "2i", 0.372, 0.8019, 0.1032], ["O", "2i", 0.3861, 0.9114, 0.643], ["O", "2i", 0.4205, 0.7583, 0.3475], ["O", "2i", 0.4451, 0.5392, 0.7419]], "relaxed_in": "r²SCAN", "starting_structure": "a calculated one from the Materials Project"}, "values": {"sites": {"K1": {"Vzz_1e21_V_per_m2": -2.4, "asymmetry": 0.5, "isotope": "39K", "quadrupole_coupling_size_MHz": 3.5, "highest_NQR_line_MHz": 1.82}, "K2": {"Vzz_1e21_V_per_m2": -1.73, "asymmetry": 0.31, "isotope": "39K", "quadrupole_coupling_size_MHz": 2.52, "highest_NQR_line_MHz": 1.28}, "Nb": {"Vzz_1e21_V_per_m2": -5.25, "asymmetry": 0.04, "Vzz_axis": "towards a neighbouring O", "isotope": "93Nb", "quadrupole_coupling_size_MHz": 40.6, "highest_NQR_line_MHz": 6.77}, "Si1": {"Vzz_1e21_V_per_m2": -3.16, "asymmetry": 0.3}, "Si2": {"Vzz_1e21_V_per_m2": -2.62, "asymmetry": 0.1}, "Si3": {"Vzz_1e21_V_per_m2": 2.41, "asymmetry": 0.63}, "Si4": {"Vzz_1e21_V_per_m2": -1.98, "asymmetry": 0.84}, "O1": {"Vzz_1e21_V_per_m2": 9.51, "asymmetry": 0.14, "isotope": "17O", "quadrupole_coupling_size_MHz": 5.89, "highest_NQR_line_MHz": 1.76}, "O2": {"Vzz_1e21_V_per_m2": 4.8, "asymmetry": 0.42, "isotope": "17O", "quadrupole_coupling_size_MHz": 2.97, "highest_NQR_line_MHz": 0.864}, "O3": {"Vzz_1e21_V_per_m2": 5.69, "asymmetry": 0.11, "isotope": "17O", "quadrupole_coupling_size_MHz": 3.52, "highest_NQR_line_MHz": 1.05}, "O4": {"Vzz_1e21_V_per_m2": 8.89, "asymmetry": 0.19, "isotope": "17O", "quadrupole_coupling_size_MHz": 5.5, "highest_NQR_line_MHz": 1.64}, "O5": {"Vzz_1e21_V_per_m2": 7.99, "asymmetry": 0.27, "isotope": "17O", "quadrupole_coupling_size_MHz": 4.95, "highest_NQR_line_MHz": 1.46}, "O6": {"Vzz_1e21_V_per_m2": 5.77, "asymmetry": 0.35, "isotope": "17O", "quadrupole_coupling_size_MHz": 3.57, "highest_NQR_line_MHz": 1.05}, "O7": {"Vzz_1e21_V_per_m2": 5.98, "asymmetry": 0.22, "isotope": "17O", "quadrupole_coupling_size_MHz": 3.7, "highest_NQR_line_MHz": 1.1}, "O8": {"Vzz_1e21_V_per_m2": 7.62, "asymmetry": 0.29, "isotope": "17O", "quadrupole_coupling_size_MHz": 4.72, "highest_NQR_line_MHz": 1.39}, "O9": {"Vzz_1e21_V_per_m2": 8.21, "asymmetry": 0.31, "isotope": "17O", "quadrupole_coupling_size_MHz": 5.08, "highest_NQR_line_MHz": 1.5}, "O10": {"Vzz_1e21_V_per_m2": -3.81, "asymmetry": 0.17, "isotope": "17O", "quadrupole_coupling_size_MHz": 2.36, "highest_NQR_line_MHz": 0.704}, "O11": {"Vzz_1e21_V_per_m2": 7.75, "asymmetry": 0.53, "isotope": "17O", "quadrupole_coupling_size_MHz": 4.79, "highest_NQR_line_MHz": 1.37}, "O12": {"Vzz_1e21_V_per_m2": 5.62, "asymmetry": 0.26, "isotope": "17O", "quadrupole_coupling_size_MHz": 3.48, "highest_NQR_line_MHz": 1.03}}}, "ground_state": {"method": "r²SCAN", "program": "dft", "energy_above_hull_meV_per_atom": 0, "magnetic_order": "none"}, "notes_on_the_results": {"notes": ["By Löwdin's projections, Nb's d orbitals hold 2.99 electrons, and dxy + dx²−y² − (dxz + dyz)/2 − dz² is −0.20, with z along the axis of Vzz. These counts move charge from anions to cations, so they compare only between sites with like neighbours, and to about 0.03 electron. A positive imbalance makes Vzz more positive, but uneven p orbitals, which aren't counted, often outweigh it.", "Where the asymmetry is near 1, Vzz's sign and axis say little."]}, "run_times": {"this_property": ["r²SCAN single point with electric field gradients (37 atoms, 90 k-points): 21 s on 16 vCPUs (AMD EPYC).", "r²SCAN single point (37 atoms, 90 k-points): 38 s on 16 vCPUs (AMD EPYC).", "Together these used 16 vCPU-minutes."]}}